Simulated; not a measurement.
{"formula": "HfVF6", "space_group": "Fm-3m", "property": "surface energy and band edges", "of": {"face": "(1 1 1)", "termination": "half a plane of F, with half a plane of Hf at 1.15 Å, half a plane of F at 2.31 Å and V at 3.50 Å beneath it as cut"}, "method": {"name": "r²SCAN+U (U = 1 eV on V) on a slab", "program": "dft"}, "notes": ["The cut isn't flat, but goes round some atoms.", "The cut breaks 10.4 V–F (2.07 Å) bonds per nm², for the two new faces together.", "With a U, the d or f electrons at a face may have several states, and no other was sought.", "The slab is bare and stoichiometric. A learned potential (PET-OMat) chose its cut and starting positions, from which r²SCAN+U relaxed it, with its middle held.", "The values leave out spin–orbit coupling.", "The remaining notes are on the crystal's structure and ground state.", "In our tests on five chlorides and bromides, the gap in r²SCAN with a U was up to 1.5 eV too narrow. We have tested no fluoride, whose gap may be several eV too narrow.", "r²SCAN+U can choose the wrong magnetic order, or give one to a crystal that really has none."], "caution": "Some of these results are doubtful; see the notes after them.", "values": {"surface_energy_J_per_m2": null, "ionisation_energy_eV": null, "electron_affinity_eV": null}, "structure": {"cell": {"a": 8.143}, "sites": [["Hf", "4a", 0, 0, 0], ["V", "4b", 0.5, 0.5, 0.5], ["F", "24e", 0.2456, 0, 0]], "relaxed_in": "r²SCAN+U (U = 1 eV on V)", "starting_structure": "a measured one from the Crystallography Open Database", "slab": {"atoms": 48, "thickness_A": 14.1, "surface_cell": {"a": 5.76, "b": 9.97, "gamma": 90.0}}}, "ground_state": {"method": "r²SCAN+U", "program": "dft", "energy_above_hull_meV_per_atom": 0, "magnetic_order": "antiferromagnetic"}, "notes_on_the_results": {"notes": ["More than 3.5 Å below the face, neighbouring atoms move 1.0 Å against each other as the slab relaxes, so it may no longer be a piece of this crystal. So its figures are unreliable, and none is given as a value."], "on_the_method": {"known_error": "None applies, since it gives no value."}}, "run_times": {"this_property": ["The learned potential PET-OMat, first guess at the structure, which DFT may not use (16 atoms): 11 s on 4 vCPUs (AMD EPYC).", "The learned potential PET-OMat, screening and relaxations of candidate slabs, 3 runs (at most 96 atoms): from 1.7 min (1 face) to 6.7 min (8 faces) on 16 vCPUs (AMD EPYC), summing to 12 min.", "r²SCAN+U relaxation in a fixed cell, 4 runs (spin-polarised, cell with vacuum): from 23 s (32 atoms, 9 k-points, 4 steps) to 1.9 min (48 atoms, 4 k-points, 12 steps) on 16 vCPUs (AMD EPYC), summing to 3.6 min.", "r²SCAN+U single point, 4 runs (spin-polarised, cell with vacuum): from 19 s (32 atoms, 16 k-points) to 54 s (48 atoms, 12 k-points) on 16 vCPUs (AMD EPYC), summing to 2.5 min.", "r²SCAN+U single point, 4 runs (spin-polarised): from 14 s (16 atoms, 48 k-points) to 38 s (32 atoms, 9 k-points, cell with vacuum) on 4 vCPUs (AMD EPYC), summing to 95 s.", "r²SCAN+U single point with band energies (48 atoms, 16 k-points, bands at 17 k-points, spin-polarised, cell with vacuum): 59 s on 16 vCPUs (AMD EPYC).", "r²SCAN+U single point with band energies (16 atoms, 32 k-points, bands at 1 k-point, spin-polarised): 11 s on 4 vCPUs (AMD EPYC).", "HSE06 single point with band energies (16 atoms, 32 k-points, bands at 2 k-points, spin-polarised): 75 s on 16 vCPUs (Intel Xeon Platinum 8488C).", "HSE06 single point (32 atoms, 9 k-points, spin-polarised, cell with vacuum): 2.2 min on 16 vCPUs (AMD EPYC).", "Together these used 6.1 vCPU-hours.", "These runs were for 3 cuts of its faces together."]}}